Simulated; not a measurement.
{"material": "amorphous Ti₅₁Pb₄₀Nb₉ oxide", "nominal_atomic_percent": {"Nb": 3.4, "O": 62.19, "Pb": 15.12, "Ti": 19.28}, "how_its_cells_were_made": "The learned potential PET-MAD-S 1.6 cooled 6 melts of about 100 atoms (starting temperature 3200 to 3900 K) at 69 to 85 K/ps, with its pressure corrected to DFT's, to 45% of their starting temperature, and then to 300 K in a few ps. VASP, in r²SCAN+rVV10 without spin, then relaxed each glass's atoms and volume at 0 K. Springs kept the hot anions from pairing. So fast a quench leaves more disorder than a real glass has, and the composition may really crystallise or unmix.", "cell": "Number 6 of 6. One cell's values scatter about the glass's.", "atoms_in_the_cell": {"Nb": 2, "O": 61, "Pb": 16, "Ti": 20}, "structure": {"method": "A learned potential's quench, last relaxed in r²SCAN+rVV10 by our DFT code.", "cubic_cell_side_angstrom": 11.341, "positions_angstrom": {"Nb": [[6.55, 3.9, 6.66], [9.6, 8.37, 8.68]], "O": [[5.18, 1.24, 2.78], [5.82, 5.42, 7.81], [5.87, 7.73, 4.36], [2.05, 0.88, 5.05], [7.88, 9.37, 2.31], [7.24, 11.08, 10.91], [3.32, 0.97, 9.0], [7.01, 11.14, 3.9], [10.43, 5.85, 0.26], [0.77, 8.99, 1.1], [4.53, 5.99, 10.96], [6.7, 2.64, 0.21], [9.45, 0.09, 4.91], [3.93, 3.77, 1.23], [5.63, 8.61, 10.44], [4.65, 3.39, 9.97], [11.32, 0.85, 9.58], [7.9, 9.19, 8.09], [4.34, 1.0, 0.37], [10.5, 3.58, 7.55], [11.17, 1.18, 6.92], [1.17, 6.69, 2.31], [0.02, 2.68, 4.77], [8.71, 0.91, 8.36], [5.9, 10.57, 8.53], [2.77, 4.66, 9.02], [10.43, 3.12, 10.0], [2.2, 3.0, 7.02], [4.95, 8.01, 6.79], [10.27, 9.18, 7.01], [2.45, 4.74, 3.92], [3.5, 8.15, 1.34], [8.58, 8.65, 10.37], [9.41, 6.59, 8.42], [0.71, 5.19, 5.95], [4.91, 4.62, 5.49], [10.39, 9.63, 3.26], [2.95, 7.63, 4.14], [6.27, 3.37, 2.8], [1.86, 10.05, 3.01], [6.26, 7.36, 1.68], [2.92, 9.52, 6.23], [0.08, 7.52, 4.73], [1.17, 0.66, 0.67], [9.85, 10.88, 1.28], [0.49, 10.3, 5.34], [8.36, 1.36, 2.59], [8.52, 8.57, 4.84], [11.08, 4.94, 3.22], [11.22, 8.82, 9.53], [2.09, 2.61, 10.46], [1.76, 5.25, 0.15], [4.26, 10.15, 4.25], [7.38, 3.35, 8.22], [8.43, 6.47, 3.02], [4.79, 2.72, 7.41], [7.79, 4.9, 5.72], [2.73, 10.2, 10.59], [0.14, 3.26, 1.15], [6.73, 2.29, 5.41], [0.07, 0.74, 3.14]], "Pb": [[0.77, 10.54, 7.89], [11.17, 5.2, 9.23], [8.8, 4.39, 3.66], [1.75, 8.16, 10.62], [6.09, 1.42, 9.4], [6.62, 4.78, 9.92], [4.63, 5.32, 3.29], [8.7, 1.37, 0.27], [3.87, 2.49, 5.32], [3.66, 5.82, 7.08], [5.37, 10.43, 2.23], [7.68, 11.06, 6.6], [7.16, 7.21, 6.62], [4.04, 9.47, 8.42], [1.55, 2.52, 2.83], [9.66, 8.17, 1.06]], "Ti": [[0.3, 5.2, 1.31], [5.26, 2.52, 1.3], [6.8, 1.71, 3.64], [0.24, 10.72, 1.85], [7.45, 7.89, 3.37], [4.28, 8.52, 5.11], [2.33, 10.51, 4.79], [0.51, 3.45, 6.36], [10.2, 1.87, 8.45], [11.17, 0.76, 5.03], [7.03, 9.67, 9.84], [0.99, 5.83, 4.21], [5.04, 7.54, 0.47], [2.11, 8.24, 2.49], [3.34, 4.57, 10.86], [10.41, 8.91, 5.03], [8.8, 10.86, 3.13], [0.42, 2.17, 10.95], [2.84, 0.6, 10.8], [3.34, 2.82, 8.58]]}}, "density": {"method": "The volume that VASP's r²SCAN+rVV10 gave after the learned potential's quench.", "known_error": "It was 4% from the measured density (root mean square) in 45 oxide glasses and dense films.", "g_per_cm3": 6.19}, "thermal_conductivity": {"method": "Calculated by the harmonic theory of Allen and Feldman, in r²SCAN+rVV10 without spin, by our plane-wave PAW DFT code. That relaxed the cell's atoms again at its volume, to 0.003 eV/Å, and found its force constants by perturbation theory, at 500 eV and Γ. They were interpolated to 4×4×4 wavevectors, with the long-ranged forces of the Born charges. A mode's diffusivity sums its couplings to the others by the heat flux, and we gave that sum's delta function a Gaussian's standard deviation of 0.98 meV, which is four spacings of the lower half of the modes. The modes have Bose–Einstein statistics, and the structure is frozen at every temperature. Anharmonicity, the long free paths of sound waves, any electrons' heat and a film's interfaces are left out.", "known_error": "It usually reads low, and it failed its check on films. For about 55 bulk oxide glasses at room temperature, it gave a median 0.8 of the measured value, and 0.65 to 1.1 for eight in ten. About a quarter of those were measured as diffusivities, which we multiplied by our own heat capacities. For 19 oxide and nitride films the median was 0.8 too, but that range was 0.5 to 1.6, and it predicted the changes between one laboratory's films no better than assuming none. In–Zn and In–Ga–Zn oxides read 0.45 to 0.75, and no oxide of Hf or Zr could be checked. Other temperatures are nearly unchecked, and the cold values can be much lower still, as Si₃N₄'s was at 100 K.", "cautions": ["Some of these results are doubtful; see the notes after them."], "at_300_k_w_per_m_k": 0.692, "along_x_y_and_z_at_300_k_w_per_m_k": [0.675, 0.681, 0.721], "by_temperature_w_per_m_k": {"100 K": 0.341, "150 K": 0.477, "200 K": 0.574, "250 K": 0.643, "300 K": 0.692, "400 K": 0.754, "500 K": 0.789, "600 K": 0.81}, "notes_on_the_results": {"cautions": ["In this cell, some interpolated modes away from Γ are imaginary, and are left out."]}}, "dielectric_response": {"method": "Perturbation theory in r²SCAN+rVV10 by our DFT code, on a shifted 2×2×2 mesh, with the ions' part from the harmonic modes at Γ. One soft mode can dominate that part in a cell.", "known_error": "These weren't themselves checked against measurements. In 356 oxide cells both constants were a median 2% above those of a method in VASP, whose static constant erred by about 25% against measured oxides. That one was 1.6 to 1.8 times too high for five of nine films with much La or Zr, and only 0.4 to 0.6 of the four highest measured constants, those of Nb₂O₅, SrTa₂O₆, LaLuO₃ and a bismuth borate.", "electronic_dielectric_constant": 5.19, "static_dielectric_constant": 26.7, "mean_born_charges_e": {"Nb": 5.59, "O": -2.65, "Pb": 3.29, "Ti": 4.89}}, "run_times": ["r²SCAN+rVV10 relaxation, perturbation theory with a field and Allen–Feldman sums in our DFT code (99 atoms): 692 s on 16 vCPUs (AMD EPYC)."]}